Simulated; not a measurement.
{"step": "Hf(N(CH3)2)2(NH2)* → Hf(N(CH3)2)2(NH)* + H*", "face": "HfN(100)", "about": "Part of a network of reactions for the thermal atomic layer deposition of HfN on itself. The slab was cut from the crystal at rev-vdW-DF2's lattice (a = 4.529 Å), and is 6.9 Å thick, with its lowest 50% of atoms held and Hf and N outermost. In rev-vdW-DF2 it had the lowest surface energy of 6 endings with the film's own formula, of 6 low-index faces that aren't polar, each in its smallest cell. In rev-vdW-DF2's tests of this slab with Cl, CO and an adatom, a finer k-mesh than the energies' moved an energy of adsorption by up to 0.02 eV (1.1%), a wider cell (where the site was the same) by 0.01 eV (0.6%), and more held layers by 0.07 eV (3.0%), where the percentages are of those energies' mean size. Its low work function can bring the program's warning of density in the vacuum, but 7.5 Å more vacuum moved the energies of NH₃, NH₂ and Br by at most 0.001 eV (0.1% of their binding). Vibrations are taken on a rigid slab, so by the reduced mass the stretch of a bond to one of its N, other than H's, can be a quarter or more too low.", "method": "Plane-wave PAW DFT in our DFT code. rev-vdW-DF2 made the structures and vibrations, from starts that learned potentials proposed, and r²SCAN+rVV10, optB88-vdW and RPBE are single points on those structures. optB88-vdW is close kin to rev-vdW-DF2, so their agreement shows little, and RPBE has no dispersion, so it binds large fragments too weakly. A star marks what is adsorbed. Each fragment is alone in its cell on a clean face, where a film that grows is crowded and rough. Energies are electronic, with no zero-point energy unless they say so. The slab is Hf40N40, with its lowest 40 atoms held, in a cell of 1.03 nm² by 27.5 Å, with a dipole correction. Its k-mesh is 2×2 shifted for structures and 3×3 for energies, which are extrapolated from a Gaussian smearing of 0.2 eV. Each energy had a search for lower electronic states. rev-vdW-DF2's also tested for a magnet, and the other methods have spin only where it found one. Wavenumbers are with the slab held still, so by the reduced mass the stretch of a bond to one of its atoms is too low, by up to about half where that atom is much the lighter. Reactants and products are each at their lowest found, and apart, from runs that aren't among those timed here. Atoms count as bonded within 1.22 times the sum of their covalent radii plus 0.1 Å, and hollows of different stacking aren't told apart.", "search": "The learned potential PET-MAD began 18 scans and 40 guesses with the bonds half made, and refined the lowest, which it also tried at 24 other places. Another learned potential climbed from 32 copies of the lowest tops. DFT tried 3 of the lowest paths, and a lower one may exist. Moves between sites and conformers are taken to be faster than the step. One calculator jumped between all these structures, which is the likely cause of any warning on its trajectory's energy.", "known_errors": ["Against 15 barriers of small molecules on Ru, Rh, Ir and NiAl, derived from measurements (three are those of functionals that match molecular beams, one of them RPBE), the mean absolute error was 0.41 eV (46% of the mean size) in rev-vdW-DF2, 0.50 (55%) in r²SCAN+rVV10, 0.35 (39%) in optB88-vdW and 0.16 (18%) in RPBE. On average rev-vdW-DF2 put the 7 from the gas 0.56 eV (77%) too low, the 5 splittings on the surface 0.29 eV (31%) too low and the 3 recombinations 0.28 eV (22%) too high. In rev-vdW-DF2, 29 differences between them of over 0.2 eV (0.87 on average) were 58% off, and 86% had the right sign. So rev-vdW-DF2 missed our pass mark (0.2 eV and 25%, with differences under 50% off and 85% right in sign). RPBE met it. Trends between faces are barely tested. No measured case had a halogen, a precursor or a large ligand, or was on Mo or a silicide.", "In all 26 whole reactions that were checked against tabulated enthalpies (of metal halides, carbonyls and RuO₄), all four methods put the way from the gaseous precursor to the film too far uphill, by a mean 1.6 to 1.9 eV a molecule (47% to 57% of the mean size). Their spread doesn't show this error, and how it's shared among the steps is unknown.", "A random 162 steps were searched again on PET-MAD alone, about three times as hard and from another seed. In rev-vdW-DF2 its top was over 0.1 eV lower (about 14% of a typical barrier) in 24, and that much higher in 11. Only 10 of the lower ones were converged saddles that lead to the products, and those were at most 0.5 eV lower.", "As a test of the program alone, VASP made r²SCAN+rVV10 single points on the same structures for 1099 steps of smaller fragments without spin. Its barriers differed from our DFT code's by a mean 0.004 eV (0.6% of their mean size), and by at most 0.03."], "outcome": "The top is a saddle that was converged on DFT's forces, with a negative curvature along its mode. DFT relaxations from its two sides gave the structures before and after it. Those could stop at 0.05 eV/Å, so either may be a shelf and no true minimum.", "top_above_the_reactants_eV": {"rev-vdW-DF2": 0.77, "r²SCAN+rVV10": 0.84, "optB88-vdW": 0.78, "RPBE": 0.84, "range": "0.07 eV, 9% of their mean size (0.07 eV without RPBE)"}, "reaction_energy_eV": {"rev-vdW-DF2": -0.58, "r²SCAN+rVV10": -0.82, "optB88-vdW": -0.71, "RPBE": -0.7, "range": "0.24 eV, 34% of their mean size (0.24 eV without RPBE)", "signs": "agree"}, "rates": {"about": "By transition-state theory, at kT/h over the highest in free energy of the top and the two sides, with no tunnelling, diffusion or count of equivalent paths. Where two fragments meet, a constant is per site, and is to be multiplied by both coverages. The adsorbate's atoms vibrate harmonically on a rigid slab, with imaginary modes and those under 50 cm⁻¹ raised to that, which understates the entropy of what is loosely bound.", "°C": [200, 300, 400], "forward": {"rev-vdW-DF2_zero_point_change_to_the_top_eV": -0.16, "rev-vdW-DF2_prefactor_over_the_top_at_300_°C_per_s": "4.7e+12", "log10_rate_constant_per_s": {"rev-vdW-DF2": [6.2, 7.3, 8.2], "r²SCAN+rVV10": [5.4, 6.7, 7.6], "optB88-vdW": [6.0, 7.2, 8.0], "RPBE": [5.3, 6.6, 7.6], "range": [0.9, 0.7, 0.6], "range_without_RPBE": [0.8, 0.6, 0.6]}}, "backward": {"rev-vdW-DF2_zero_point_change_to_the_top_eV": 0.02, "rev-vdW-DF2_prefactor_over_the_top_at_300_°C_per_s": "4.2e+12", "log10_rate_constant_per_s": {"rev-vdW-DF2": [-1.9, 0.6, 2.4], "r²SCAN+rVV10": [-5.2, -2.1, 0.1], "optB88-vdW": [-3.5, -0.7, 1.3], "RPBE": [-4.1, -1.2, 0.9], "range": [3.3, 2.7, 2.3], "range_without_RPBE": [3.3, 2.7, 2.3]}}}, "in_rev-vdW-DF2": {"apart": {"Hf(N(CH3)2)2(NH2)*": "Hf to 4 Hf and 1 N; N to 1 Hf (×3)", "Hf(N(CH3)2)2(NH)*": "Hf to 4 Hf and 1 N; N to 1 Hf (×3)", "H*": "H to 1 Hf"}, "along_the_path": {"before": {"eV_against_the_top_on_the_structures_mesh": -0.56, "parting_N20–H22_Å": 1.02, "bonded": "Hf to 4 Hf and 1 N; N to 1 Hf (×3)"}, "top": {"eV_against_the_top_on_the_structures_mesh": 0.0, "parting_N20–H22_Å": 1.3, "bonded": "Hf to 4 Hf and 1 N; N to 1 Hf (×3)"}, "after": {"eV_against_the_top_on_the_structures_mesh": -1.99, "parting_N20–H22_Å": 2.78, "bonded": "Hf to 4 Hf and 1 N; N to 1 Hf (×3); H to 1 Hf"}}, "at_the_top": {"bonds_to_the_slab_Å": {"Hf1–N(s)": [2.07], "Hf1–Hf(s)": [3.06, 3.14, 3.14, 3.27], "N6–Hf(s)": [2.37], "N15–Hf(s)": [2.38], "N20–Hf(s)": [2.31]}, "own_bonds_Å": {"Hf1–N6": 2.27, "C2–N6": 1.47, "N6–C7": 1.48, "Hf1–N15": 2.29, "C11–N15": 1.47, "N15–C16": 1.47, "Hf1–N20": 2.02, "Hf1–H22": 2.07, "N20–H22": 1.3}, "bader_charge_e": -0.7, "bader_charges_e": {"Hf1": 1.85, "C2": 0.31, "N6": -1.21, "C7": 0.29, "C11": 0.3, "N15": -1.22, "C16": 0.3, "N20": -1.34}, "work_function_eV": {"clean": 2.87, "with_it": 2.68}, "d_band_centre_of_the_bonded_atoms_when_clean_eV": 1.44, "largest_move_of_a_slab_atom_Å": 0.17, "wavenumbers_cm-1": "1214i 68 81 87 124 132 141 150 167 189 198 212 239 245 253 260 289 291 319 334 365 395 481 504 538 621 716 884 898 922 1009 1013 1062 1069 1078 1087 1107 1113 1187 1190 1359 1365 1385 1392 1409 1411 1422 1430 1431 1441 1445 1447 1469 2729 2768 2847 2853 2873 2876 2884 2888 2982 3002 3007 3029 3436", "structure_Å": "Hf1 0.00 0.00 2.09; C2 -3.34 0.52 2.84; H3 -4.11 1.30 2.67; H4 -3.66 -0.39 2.33; H5 -3.32 0.31 3.93; N6 -2.03 0.98 2.33; C7 -1.82 2.31 2.94; H8 -1.86 2.26 4.05; H9 -0.86 2.74 2.64; H10 -2.63 3.02 2.62; C11 -2.02 -2.53 2.95; H12 -2.20 -3.62 2.82; H13 -2.85 -2.00 2.47; H14 -2.07 -2.32 4.04; N15 -0.73 -2.15 2.36; C16 0.26 -3.08 2.92; H17 0.25 -3.05 4.03; H18 0.02 -4.14 2.64; H19 1.27 -2.83 2.58; N20 1.39 1.46 2.24; H21 2.03 1.99 2.84; H22 2.05 0.34 2.11; Hf(s) -1.96 1.00 -0.04; Hf(s) -0.88 -2.16 -0.01; Hf(s) 1.19 2.03 0.01; Hf(s) 2.24 -1.12 -0.02; N(s) 0.11 -0.05 0.02"}}, "run_times": ["a search for a fragment's poses with the learned potential PET-MAD (102 atoms): 858 s on 16 vCPUs (AMD EPYC).", "a search for a step's saddles with the learned potential PET-MAD (102 atoms): 592 s on 16 vCPUs (AMD EPYC).", "rev-vdW-DF2 search for a saddle and its ends in our DFT code, with the learned potential PET-MAD choosing the steps (102 atoms): 2,320 s on 16 vCPUs (AMD EPYC).", "rev-vdW-DF2 relaxation of a slab in our DFT code (80 atoms): 41 s on 16 vCPUs (AMD EPYC).", "rev-vdW-DF2 single point on a slab in our DFT code, with a search for lower electronic states, 3 runs (80 to 102 atoms): 36 to 578 s each on 16 vCPUs (AMD EPYC).", "r²SCAN+rVV10 single point on a slab in our DFT code, with a search for lower electronic states, 2 runs (80 to 102 atoms): 328 to 709 s each on 16 vCPUs (Intel Xeon).", "optB88-vdW single point on a slab in our DFT code, with a search for lower electronic states, 2 runs (80 to 102 atoms): 99 to 112 s each on 16 vCPUs (AMD EPYC, Intel Xeon).", "RPBE single point on a slab in our DFT code, with a search for lower electronic states, 2 runs (80 to 102 atoms): 84 to 116 s each on 16 vCPUs (AMD EPYC, Intel Xeon).", "searches for saddles and their ends with a learned potential, and not DFT (102 atoms): 21 s on one shared H100.", "rev-vdW-DF2 force constants of an adsorbate by finite differences in our DFT code, 4 runs (102 atoms): 710 to 1,187 s each on 16 vCPUs (AMD EPYC, Intel Xeon)."]}